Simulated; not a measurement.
{"formula": "Sr4Mn3Ge3O15", "space_group": "P6_3/m", "property": "Bader charges", "method": {"name": "r²SCAN+U (U = 1.7 eV on Mn), with Bader's analysis of the density", "program": "our DFT code", "known_error": "In our tests on over 100 crystals, our DFT code's and VASP's mean charges of an element differed by 0.01 e in the median, and by about 0.3 e at most, in perchlorates, where our DFT code's match a calculation with all the electrons."}, "notes": ["Sites are numbered by element in the order of the structure's list, and are given only where an element's atoms differ by 0.05 e or more.", "A Bader charge is not an oxidation state: in a salt it's usually smaller, and in an alloy it also counts how the atoms share the space.", "Our own script averages the atoms' charges, and gives any maximum of the density on a bond between two like atoms of a non-metal or metalloid to those atoms.", "Electrons between the atoms, as in an electride, count as an atom's unless the density has a maximum there.", "The remaining notes are on the crystal's structure and ground state.", "r²SCAN+U can choose the wrong magnetic order, or give one to a crystal that really has none."], "caution": "The crystal's structure or ground state is in some doubt; see the notes after the results.", "values": {"mean_charges_e": {"Sr": 1.65, "Mn": 1.91, "Ge": 2.41, "O": -1.31}, "charges_of_unlike_sites_e": {"O1": -1.22, "O2": -1.41, "O3": -1.3, "O4": -1.3}, "mean_basin_volumes_Å3": {"Sr": 17.1, "Mn": 7.5, "Ge": 7.8, "O": 14.6}}, "structure": {"cell": {"a": 11.278, "c": 6.086}, "sites": [["Sr", "2c", "1/3", "2/3", 0.25], ["Sr", "6h", 0.115, 0.2782, 0.25], ["Mn", "6g", 0.5, 0, 0], ["Ge", "6h", 0.4076, 0.2225, 0.25], ["O", "6h", 0.0727, 0.6175, 0.25], ["O", "6h", 0.2271, 0.1373, 0.25], ["O", "6h", 0.4335, 0.0798, 0.25], ["O", "12i", 0.162, 0.4757, 0.506]], "relaxed_in": "r²SCAN+U (U = 1.7 eV on Mn)", "starting_structure": "a measured one from the Crystallography Open Database"}, "ground_state": {"method": "r²SCAN+U", "program": "our DFT code", "energy_above_hull_meV_per_atom": 0, "magnetic_order": "ferromagnetic"}, "notes_on_the_results": {"notes": ["The remaining notes are on the crystal's structure and ground state.", "The ground state's Fermi level lies about 0.5 eV above a gap of about 0.6 eV, with 4 electrons between them for every 50 atoms, and about 0.3 eV below a gap of about 0.9 eV, with 2 holes between them for every 50 atoms.", "The crystal comes out as a metal with its U, which suits insulators: a U favours moments, and an order of charges or orbitals that would open a gap can be missed."]}, "run_times": {"this_property": ["Our DFT code, r²SCAN+U single point with Bader charges (50 atoms, 288 k-points, spin-polarised): 4.2 min on 16 vCPUs (AMD EPYC)."]}}